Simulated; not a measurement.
{"formula": "NbVO4", "space_group": "C222_1", "property": "electronic permittivity and Born charges", "method": {"name": "HSE06 perturbation theory, with the ions held, on the structure from r²SCAN+U (U = 1 eV on V), in its magnetic order", "program": "dft", "known_error": "In our tests of HSE06 on 15 magnetic insulators, beside four in which it gave no value or didn't finish, the electronic permittivity was typically 6% from the measured one, and no crystal's mean error was much over 10%, except in two compounds of Eu, whose values were 20 and 51% too high."}, "notes": ["The indices and the reflectance, at normal incidence, hold well below the gap and above the vibrations, and the polarisability is by Clausius and Mossotti's relation. A single permittivity is a mean over directions, and the single index and the reflectance follow from the mean electronic permittivity. The principal indices are listed lowest first, and the birefringence is their spread.", "Tensors have x along a and y in the plane of a and b, and a Born tensor is that of the atom at its site's listed position, with a row for each direction of the field. An element's sites are numbered in the structure's order.", "The structure's stability wasn't tested in HSE06.", "The remaining notes are on the crystal's structure and ground state.", "In our tests on oxides, the gap in r²SCAN with a U missed measured ones by 0.5 eV on average, and was about as often too wide as too narrow.", "r²SCAN+U can choose the wrong magnetic order, or give one to a crystal that really has none."], "caution": "Some of these results are doubtful; see the notes after them.", "structure": {"cell": {"a": 5.502, "b": 5.526, "c": 9.658}, "sites": [["Nb", "4b", 0, 0.2287, 0.25], ["V", "4a", 0.7386, 0, 0], ["O", "8c", 0.0021, 0.2448, 0.0441], ["O", "8c", 0.2456, 0.5036, 0.7847]], "relaxed_in": "r²SCAN+U (U = 1 eV on V)", "starting_structure": "a calculated one from the Materials Project"}, "values": {"electronic_permittivity": 5.1, "refractive_index": 2.26, "principal_refractive_indices": [2.185, 2.287, 2.302], "birefringence": 0.116, "reflectance_below_the_gap": 0.149, "electronic_polarisability_Å3_per_formula_unit": 10.1, "electronic_permittivity_tensor": [[5.23, 0, 0], [0, 5.3, 0], [0, 0, 4.78]], "born_charges_e": [{"site": "Nb", "mean": 7.35, "tensor": [[7.83, 0, -0.1], [0, 7.59, 0], [0.46, 0, 6.65]]}, {"site": "V", "mean": 3.73, "tensor": [[3.78, 0, 0], [0, 4.07, -0.3], [0, -0.44, 3.32]]}, {"site": "O1", "mean": -2.6, "tensor": [[-2.28, -1.28, 0.1], [-1.28, -2.46, 0.25], [0.02, 0.26, -3.07]]}, {"site": "O2", "mean": -2.94, "tensor": [[-3.52, 2.39, 0.15], [2.36, -3.37, -0.12], [0.21, -0.15, -1.91]]}]}, "ground_state": {"method": "r²SCAN+U", "program": "dft", "energy_above_hull_meV_per_atom": 62, "magnetic_order": "ferromagnetic"}, "notes_on_the_results": {"notes": ["Where the gap without exact exchange is narrow or closed, as it is here, HSE06's electronic permittivity can be far off.", "The remaining notes are on the crystal's structure and ground state.", "The crystal lies 62 meV per atom above another structure of this formula, one from OQMD in space group C2/m."]}, "run_times": {"this_property": ["HSE06 single point (12 atoms, 64 k-points, spin-polarised): 2.5 min on 16 vCPUs (Intel Xeon).", "HSE06 DFPT permittivity and Born charges with their ground state (12 atoms, 64 k-points, spin-polarised): 21 min on 32 vCPUs (Intel Xeon).", "Together these used 12 vCPU-hours."]}}